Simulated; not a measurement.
{"formula": "CaAl2Si2O8", "space_group": "P-1", "property": "effective masses", "method": {"name": "r²SCAN without spin–orbit coupling or phonons, as the bare bands' conductivity masses, averaged over each edge's carriers at 300 K", "program": "The DFT code and BoltzTraP2 26.3.1", "known_error": "We have no test on bands as narrow as its holes', whose masses depend strongly on the functional, and whose real carriers often hop as small polarons, while in our tests the electrons' masses of 12 semiconductors were 8% off HSE06's."}, "notes": ["A carrier's mass is the harmonic mean over directions.", "The distance to the next band is the least at one k-point, among the states within 0.1 eV of the edge.", "Coordinates of k are in the reciprocal axes of the conventional cell.", "The remaining notes are on the crystal's structure and ground state.", "A crystal with this formula and space group has been made, but this one began from another, predicted structure, and needn't have the same arrangement of atoms.", "The gap in r²SCAN is typically 20 to 30% too narrow, by our tests."], "values": {"electron_mass_mₑ": 0.49, "electron_masses_by_direction_mₑ": {"at 14° from [10−1]": 0.47, "at 14° from b": 0.49, "at 17° from [101]": 0.51}, "electron_density_of_states_mass_mₑ": 0.49, "effective_density_of_conduction_states_at_300_K_per_cm3": 8.5e+18, "conduction_bottom_at": "Γ", "distance_to_the_next_conduction_band_eV": 1.92, "hole_mass_mₑ": 8.9, "hole_masses_by_direction_mₑ": {"at 3° from [111]": 4.3, "at 18° from c": 13, "at 6° from [1−10]": 31}, "hole_density_of_states_mass_mₑ": 9.7, "effective_density_of_valence_states_at_300_K_per_cm3": 7.5e+20, "valence_top_at": "zone-boundary point k = (0.5, 0, −0.5)", "distance_to_the_next_valence_band_eV": 0.01}, "structure": {"cell": {"a": 7.081, "b": 7.599, "c": 7.709, "alpha": 113.82, "beta": 108.28, "gamma": 99.07}, "sites": [["Ca", "2i", 0.1025, 0.253, 0.3264], ["Al", "2i", 0.2104, 0.846, 0.1696], ["Al", "2i", 0.313, 0.581, 0.8048], ["Si", "2i", 0.2346, 0.1789, 0.8017], ["Si", "2i", 0.371, 0.7998, 0.5603], ["O", "2i", 0.0234, 0.1032, 0.8297], ["O", "2i", 0.1594, 0.7087, 0.9085], ["O", "2i", 0.2055, 0.3121, 0.6802], ["O", "2i", 0.2576, 0.9624, 0.6595], ["O", "2i", 0.2759, 0.5975, 0.5733], ["O", "2i", 0.3099, 0.7372, 0.3204], ["O", "2i", 0.3756, 0.1048, 0.3003], ["O", "2i", 0.4274, 0.3123, 0.0242]], "relaxed_in": "r²SCAN", "starting_structure": "a calculated one from the Alexandria database"}, "ground_state": {"method": "r²SCAN", "program": "dft", "energy_above_hull_meV_per_atom": 19, "magnetic_order": "none"}, "notes_on_the_results": {"notes": ["The remaining notes are on the crystal's structure and ground state.", "Another structure of this formula, one from the Materials Project in space group P-3c1, lies 19 meV per atom below the crystal."]}, "run_times": {"this_property": ["r²SCAN single point with band energies, 5 runs (26 atoms, 36 k-points): from 15 s (bands at 92 k-points) to 25 s (bands at 320 k-points) on 16 vCPUs (AMD EPYC), summing to 1.7 min.", "BoltzTraP2, band interpolation and Boltzmann transport (26 atoms, 7 bands, 597 irreducible k-points): 10 s on 4 vCPUs (AMD EPYC).", "Together these used 28 vCPU-minutes."]}}